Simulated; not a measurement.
{"material": "I4/mmm TiAl₃(001) on Cmcm NiB(010)", "family": "joints between two conductors", "design": {"substrate": "NiB", "film": "TiAl3", "fit": 1}, "method": "One abrupt interface between two stoichiometric slabs in vacuum, at 0 K, with the film strained to the substrate. Indices are on the axes of each space group's standard setting. Each crystal was relaxed beforehand in r²SCAN+rVV10 in VASP. The learned potential PET-MAD ranked its faces and endings, and with D3 chose the arrangement, and but for magnetic metals and some other magnets set the film's thinning and inner displacements and each slab's far face, which DFT holds as they are. r²SCAN+rVV10 in our DFT code (PAW, 480 eV, dipole correction) relaxed up to 6 Å on each side of the interface, and the same atoms of each slab alone, for up to three pairs of endings. The values are those of the pair with the highest work of separation less the cost of its two cuts, which is the potential's less what the bare slabs gain in DFT.", "check_against_measurements": {"summary": "The works were compared with published values for 30 pairs. The 6 pairs of solid elements, whose values rest on estimated surface energies, were 0.27 J/m² off (root mean square), but the 24 of a metal on a carbide, nitride or boride, mostly measured as liquid drops and then raised by 28% (the median by which the solid metals' calculated surface energies exceed their liquids' measured surface tensions), were 1.3 J/m² too high on average, and their differences hardly beat predicting none (1.15 against 1.26 J/m²). The work functions of 41 faces, nearly all of elements, were 0.31 eV off, and 0.11 eV too low on average. Works between other compounds, and the distance, are unchecked. About a fifth of the library was added after this comparison: most of its magnets, ordered alloys and semimetals, every crystal of over 24 atoms, and those with Pr, Nd or a noble gas.", "properties": {"work of separation": {"bar": "missed, with an error in a change of 1.18 J/m², against a bar of 0.45 and 1.44 for predicting no change", "least_change_taken_as_resolved": "1.45 J/m²"}, "contact potential": {"bar": "missed, with an error in a change of 0.41 eV, against a bar of 0.30 and 0.82 for predicting no change", "least_change_taken_as_resolved": "0.45 eV"}}}, "warnings": ["Nothing tests how far the two crystals would react in time, or whether this interface could be grown. Other faces, endings or oxygen contents can give very different values."], "substrate": {"formula": "NiB", "space_group": "Cmcm", "lattice_lengths_A": [2.908, 7.304, 2.959], "face": "(010)", "cells_in_the_ending": 1, "outer_planes_before_relaxing": "Ni, B at 0.6 Å, B at 1.6 Å, Ni at 2.1 Å", "on_the_relaxed_bare_face": "each element's outermost atom lies at a depth of 0.0 Å for Ni and 0.4 Å for B", "bare_work_function_eV": 5.19}, "film": {"formula": "TiAl3", "space_group": "I4/mmm", "lattice_lengths_A": [3.816, 3.816, 8.548], "face": "(001)", "cells_in_the_ending": 1, "outer_planes_before_relaxing": "TiAl, Al₂ at 2.1 Å", "on_the_relaxed_bare_face": "each element's outermost atom lies at a depth of 0.0 Å for Al and 0.2 Å for Ti", "note": "The lattice lengths are the unstrained crystal's, and the bare levels the strained film's.", "bare_work_function_eV": 4.47}, "fit": "5 cells of TiAl₃(001) on 8 of NiB(010), with [2-10] along [10-1], in 68.8 Å² and 156 atoms; the film is strained by −1.9% and −3.6% in the plane and +1.0% along its normal", "values": {"work_of_separation_J_per_m2": 3.34, "shortest_distance_across_A": 2.36, "contact_potential_eV": -0.72}, "standard_errors": {}, "definitions": {"work_of_separation_J_per_m2": "The energy to part the interface into two relaxed slabs, with the film still strained.", "shortest_distance_across_A": "The shortest distance between an atom of the substrate and one of the film.", "contact_potential_eV": "The film's work function less the substrate's, on the bare faces that join."}, "search": ["the learned potential PET-MAD, with D3's dispersion, relaxed 32 placings of 2 pairs of endings, and has a work of separation of 3.66 J/m² for this one", "NiB ends, before relaxing and in one cell of its face, in Ni, B at 0.6 Å, B at 1.6 Å, Ni at 2.1 Å", "TiAl₃ ends, before relaxing and in one cell of its face, in TiAl, Al₂ at 2.1 Å"], "other_endings": ["in the same DFT with TiAl₃ ending in Al₂, TiAl at 2.1 Å, which ranks 0.49 J/m² behind: contact potential −1.02 eV and work of separation 2.88 J/m², with a bare work function of 4.17 eV for TiAl₃ and Al–Ni nearest across (its joined cell's furthest atom, of Al, moved 0.23 Å)"], "bonding": "shortest distance across 2.36 Å (Al–Ni, the film's atom first); contacts within 1.17 times their covalent radii and 0.7 Å of both atoms' shortest: Al–Ni 13.1 per nm² at 2.36–2.86 Å, Ti–Ni 17.4 per nm² at 2.40–2.90 Å, Ti–B 7.3 per nm² at 2.47–2.76 Å", "structure": {"cell_A": [[5.816, 5.918, 0.0], [-5.816, 5.918, 0.0], [0.0, 0.0, 35.84]], "symbols": "Ni B B Ni Ni B B Ni Ni B B Ni Ni B B Ni Ni B B Ni Ni B B Ni Ni B B Ni Ni B B Ni Ni B B Ni Ni B B Ni Ni B B Ni Ni B B Ni Ni B B Ni Ni B B Ni Ni B B Ni Ni B B Ni Ni B B Ni Ni B B Ni Ni B B Ni Ni B B Ni Ni B B Ni Ni B B Ni Ni B B Ni Ni B B Ni Al Al Ti Al Al Al Ti Al Al Al Ti Al Al Al Ti Al Al Al Ti Al Al Al Ti Al Al Al Ti Al Al Al Ti Al Al Al Ti Al Al Al Ti Al Al Al Ti Al Al Al Ti Al Al Al Ti Al Al Al Ti Al Al Al Ti Al", "substrate_atoms": 96, "positions_from_the_learned_potential_A": [[0.0, 3.7, 6.96], [-1.45, 5.18, 7.37], [-1.45, 3.7, 8.4], [-2.91, 5.18, 9.01], [-1.46, 3.7, 10.5], [-2.91, 5.18, 11.06], [-2.92, 3.7, 12.05], [-1.46, 5.18, 12.61], [-0.02, 3.7, 14.14], [-1.5, 5.17, 14.66], [-1.66, 3.68, 15.71], [-2.91, 5.21, 16.19], [0.0, 6.66, 6.96], [-1.45, 8.14, 7.37], [-1.45, 6.66, 8.4], [-2.91, 8.14, 9.01], [-1.46, 6.66, 10.5], [-2.91, 8.14, 11.06], [-2.91, 6.67, 12.06], [-1.44, 8.14, 12.62], [-0.0, 6.64, 14.12], [-1.4, 8.14, 14.67], [-1.44, 6.66, 15.72], [-2.82, 8.15, 16.17], [-2.91, 6.66, 6.96], [1.45, 2.22, 7.37], [-4.36, 6.66, 8.4], [-0.0, 2.22, 9.01], [-4.36, 6.66, 10.5], [-0.0, 2.22, 11.06], [0.01, 0.76, 12.05], [1.46, 2.25, 12.64], [-2.9, 6.67, 14.12], [1.43, 2.32, 14.8], [-4.31, 6.78, 15.75], [-0.29, 2.31, 16.2], [2.91, 3.7, 6.96], [1.45, 5.18, 7.37], [1.45, 3.7, 8.4], [-0.0, 5.18, 9.01], [1.45, 3.7, 10.5], [-0.0, 5.18, 11.06], [-0.0, 3.7, 12.07], [1.45, 5.14, 12.64], [2.92, 3.7, 14.14], [1.48, 5.07, 14.81], [1.46, 3.7, 16.02], [-0.1, 5.14, 16.18], [2.91, 6.66, 6.96], [1.45, 8.14, 7.37], [1.45, 6.66, 8.4], [-0.0, 8.14, 9.01], [1.45, 6.66, 10.5], [0.0, 8.14, 11.06], [0.0, 6.65, 12.06], [1.45, 8.11, 12.61], [2.85, 6.59, 14.1], [1.45, 8.1, 14.71], [1.4, 6.53, 15.75], [0.03, 8.11, 16.2], [-2.91, 3.7, 6.96], [-4.36, 5.18, 7.37], [1.45, 9.62, 8.4], [-0.0, 11.1, 9.01], [1.45, 9.62, 10.5], [-0.0, 11.1, 11.06], [0.01, 9.62, 12.05], [-4.36, 5.21, 12.61], [-2.99, 3.72, 14.11], [-4.35, 5.22, 14.72], [1.46, 9.62, 15.83], [0.06, 11.42, 16.21], [0.0, 9.62, 6.96], [4.36, 5.18, 7.37], [-1.45, 9.62, 8.4], [2.91, 5.18, 9.01], [-1.46, 9.62, 10.5], [2.91, 5.18, 11.06], [2.91, 3.7, 12.07], [4.39, 5.17, 12.61], [0.09, 9.6, 14.11], [4.5, 5.14, 14.63], [-1.24, 9.63, 15.73], [3.2, 5.08, 16.21], [0.0, 0.74, 6.96], [-1.45, 2.22, 7.37], [4.36, 6.66, 8.4], [2.91, 8.14, 9.01], [4.36, 6.66, 10.5], [2.91, 8.14, 11.06], [2.9, 6.64, 12.05], [-1.48, 2.22, 12.6], [0.06, 0.81, 14.1], [-1.59, 2.25, 14.62], [4.36, 6.66, 15.52], [2.84, 7.82, 16.21], [-2.04, 4.91, 28.88], [1.45, 9.65, 28.88], [-2.62, 3.13, 26.79], [-3.79, 5.5, 26.74], [1.45, 9.64, 24.62], [-2.04, 4.91, 24.62], [-3.79, 5.49, 22.48], [-2.61, 3.13, 22.49], [-2.01, 4.89, 20.34], [1.45, 9.64, 20.37], [0.97, 1.86, 18.18], [-3.84, 5.44, 18.37], [1.45, 3.73, 28.88], [-0.88, 2.54, 28.88], [0.87, 1.95, 26.79], [-0.3, 4.32, 26.74], [-0.88, 2.54, 24.62], [1.45, 3.73, 24.62], [-0.29, 4.32, 22.48], [0.86, 1.94, 22.49], [1.46, 3.72, 20.36], [-0.86, 2.51, 20.32], [-1.46, 6.68, 18.13], [-0.22, 4.23, 18.34], [2.61, 7.28, 28.88], [0.28, 6.09, 28.88], [2.03, 5.5, 26.79], [0.87, 7.87, 26.74], [0.29, 6.09, 24.62], [2.61, 7.28, 24.62], [0.87, 7.87, 22.48], [2.03, 5.51, 22.49], [2.65, 7.29, 20.33], [0.29, 6.11, 20.34], [-0.36, 10.14, 18.18], [0.91, 7.93, 18.39], [-5.53, 6.09, 28.88], [3.77, 4.91, 28.88], [-0.3, 10.23, 26.79], [4.36, 6.68, 26.74], [3.78, 4.91, 24.62], [-5.53, 6.09, 24.62], [4.36, 6.68, 22.47], [-0.31, 10.24, 22.49], [-5.56, 6.08, 20.33], [3.76, 4.94, 20.32], [-2.56, 3.22, 18.18], [4.36, 6.68, 18.0], [-0.88, 8.46, 28.88], [-3.21, 7.28, 28.88], [-1.46, 6.68, 26.79], [-2.62, 9.05, 26.74], [-3.2, 7.28, 24.62], [-0.88, 8.46, 24.62], [-2.63, 9.05, 22.48], [-1.46, 6.68, 22.48], [-0.91, 8.48, 20.34], [-3.21, 7.25, 20.33], [1.92, 5.59, 18.18], [3.12, 3.23, 18.29]], "relaxed_positions_A": [[0.0, 3.7, 6.96], [-1.45, 5.18, 7.37], [-1.45, 3.7, 8.4], [-2.91, 5.18, 9.01], [-1.46, 3.7, 10.5], [-2.91, 5.18, 11.06], [-2.92, 3.7, 12.05], [-1.46, 5.19, 12.64], [-0.01, 3.71, 14.15], [-1.49, 5.18, 14.69], [-1.62, 3.68, 15.71], [-2.9, 5.2, 16.24], [0.0, 6.66, 6.96], [-1.45, 8.14, 7.37], [-1.45, 6.66, 8.4], [-2.91, 8.14, 9.01], [-1.46, 6.66, 10.5], [-2.91, 8.14, 11.06], [-2.91, 6.66, 12.06], [-1.44, 8.13, 12.64], [0.02, 6.64, 14.14], [-1.41, 8.14, 14.69], [-1.45, 6.66, 15.73], [-2.81, 8.14, 16.23], [-2.91, 6.66, 6.96], [1.45, 2.22, 7.37], [-4.36, 6.66, 8.4], [-0.0, 2.22, 9.01], [-4.36, 6.66, 10.5], [0.0, 2.22, 11.06], [0.01, 0.75, 12.05], [1.46, 2.25, 12.64], [-2.93, 6.68, 14.14], [1.43, 2.3, 14.8], [-4.34, 6.77, 15.81], [-0.23, 2.29, 16.21], [2.91, 3.7, 6.96], [1.45, 5.18, 7.37], [1.45, 3.7, 8.4], [-0.0, 5.18, 9.01], [1.45, 3.7, 10.5], [0.0, 5.18, 11.06], [-0.01, 3.7, 12.07], [1.45, 5.15, 12.64], [2.91, 3.69, 14.16], [1.47, 5.1, 14.81], [1.46, 3.7, 16.01], [-0.1, 5.16, 16.24], [2.91, 6.66, 6.96], [1.45, 8.14, 7.37], [1.45, 6.66, 8.4], [-0.0, 8.14, 9.01], [1.45, 6.66, 10.5], [0.0, 8.14, 11.06], [0.0, 6.65, 12.06], [1.45, 8.12, 12.62], [2.85, 6.61, 14.1], [1.44, 8.11, 14.74], [1.44, 6.55, 15.81], [0.01, 8.12, 16.25], [-2.91, 3.7, 6.96], [-4.36, 5.18, 7.37], [1.45, 9.62, 8.4], [-0.0, 11.1, 9.01], [1.45, 9.62, 10.5], [0.0, 11.1, 11.06], [0.01, 9.62, 12.05], [-4.36, 5.2, 12.62], [-2.98, 3.72, 14.12], [-4.35, 5.21, 14.74], [1.46, 9.62, 15.85], [0.02, 11.35, 16.21], [0.0, 9.62, 6.96], [4.36, 5.18, 7.37], [-1.45, 9.62, 8.4], [2.91, 5.18, 9.01], [-1.46, 9.62, 10.5], [2.91, 5.18, 11.06], [2.91, 3.7, 12.07], [4.38, 5.18, 12.62], [0.07, 9.59, 14.13], [4.46, 5.15, 14.63], [-1.29, 9.63, 15.72], [3.14, 5.11, 16.22], [0.0, 0.74, 6.96], [-1.45, 2.22, 7.37], [4.36, 6.66, 8.4], [2.91, 8.14, 9.01], [4.36, 6.66, 10.5], [2.91, 8.14, 11.06], [2.9, 6.65, 12.05], [-1.47, 2.22, 12.62], [0.05, 0.79, 14.1], [-1.55, 2.25, 14.62], [4.36, 6.66, 15.53], [2.88, 7.89, 16.2], [-2.05, 4.9, 28.99], [1.44, 9.64, 28.99], [-2.63, 3.13, 26.9], [-3.79, 5.49, 26.86], [1.45, 9.64, 24.74], [-2.04, 4.9, 24.73], [-3.79, 5.49, 22.58], [-2.62, 3.12, 22.59], [-2.02, 4.88, 20.45], [1.45, 9.64, 20.47], [0.97, 1.87, 18.26], [-3.83, 5.45, 18.45], [1.44, 3.72, 28.99], [-0.88, 2.54, 28.99], [0.86, 1.94, 26.9], [-0.3, 4.31, 26.86], [-0.88, 2.54, 24.74], [1.45, 3.72, 24.73], [-0.29, 4.31, 22.58], [0.86, 1.94, 22.59], [1.45, 3.72, 20.46], [-0.86, 2.5, 20.42], [-1.46, 6.68, 18.2], [-0.25, 4.22, 18.4], [2.61, 7.27, 28.99], [0.28, 6.09, 28.99], [2.03, 5.49, 26.9], [0.86, 7.86, 26.86], [0.28, 6.09, 24.74], [2.61, 7.27, 24.73], [0.86, 7.87, 22.58], [2.03, 5.5, 22.59], [2.64, 7.29, 20.44], [0.29, 6.1, 20.45], [-0.34, 10.15, 18.25], [0.9, 7.91, 18.47], [-5.54, 6.09, 28.99], [3.77, 4.91, 28.99], [-0.3, 10.23, 26.9], [4.35, 6.68, 26.86], [3.77, 4.9, 24.74], [-5.53, 6.09, 24.73], [4.35, 6.68, 22.58], [-0.31, 10.24, 22.59], [-5.56, 6.07, 20.44], [3.75, 4.94, 20.42], [-2.58, 3.2, 18.24], [4.36, 6.67, 18.0], [-0.88, 8.45, 28.99], [-3.21, 7.27, 28.99], [-1.46, 6.68, 26.9], [-2.63, 9.05, 26.86], [-3.21, 7.27, 24.74], [-0.88, 8.46, 24.73], [-2.63, 9.05, 22.58], [-1.46, 6.68, 22.57], [-0.91, 8.48, 20.45], [-3.21, 7.26, 20.44], [1.91, 5.58, 18.26], [3.14, 3.22, 18.37]], "largest_force_eV_per_A": 0.015}, "run_times": ["structure search with the learned potential PET-MAD and D3 (156 atoms): 162 s on 16 vCPUs (AMD EPYC).", "r²SCAN+rVV10 relaxation of a slab in our DFT code, 5 runs (60 to 156 atoms): 27 to 393 s each on 16 vCPUs (AMD EPYC, Intel Xeon).", "r²SCAN+rVV10 single point of a slab in our DFT code, 5 runs (60 to 156 atoms): 29 to 343 s each on 16 vCPUs (AMD EPYC, Intel Xeon)."]}